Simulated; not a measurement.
{"formula": "Cd0.639Pb0.361Se", "space_group": "P6_3mc", "property": "random alloy", "of": {"alloy": "Cd1-xPbxSe", "x": 0.361}, "method": {"name": "r²SCAN+rVV10 on a special quasirandom cell of 72 atoms, at 0 K and without the entropy of mixing; the gap is HSE06's without spin–orbit coupling, self-consistent on one k-point, plus what a dense mesh adds in the end members, and with degenerate band edges averaged", "program": "The DFT code, and icet 4.0 for the arrangement", "known_error": "In our tests on 14 alloys of tetrahedral semiconductors, the gap (with spin–orbit coupling, where that was calculated) was on average 0.2 eV narrower than the measured one (mostly at low temperature)."}, "notes": ["The distances are means over each shared site's 4 nearest atoms in the structure that is given, and leave out any bond that the cell has formed since.", "The formation energy is relative to fcc Pb, hcp Cd and trigonal Se.", "Coordinates of k are in the reciprocal axes of the conventional cell."], "caution": "Some of these results are doubtful; see the notes after them.", "values": {"band_gap_eV": 1.87, "band_gap_with_spin_orbit_eV": 1.72, "gap_type": null, "bowing_at_this_x_eV": null, "end_members_gaps_in_this_structure_eV": {"CdSe": 1.58}, "mixing_energy_meV_per_atom": 44.3, "interaction_parameter_eV_per_shared_site": 0.384, "formation_energy_eV_per_atom": -0.604, "density_g_per_cm3": 6.3, "volume_Å3_per_atom": 29.71, "volume_above_vegards_law_percent": -4.1, "mean_lengths_of_the_given_structures_bonds_Å": {"Cd–Se": 2.66, "Pb–Se": 2.99}}, "structure": {"cell": {"a": 4.424, "c": 7.023}, "sites": [[{"Cd": 0.639, "Pb": 0.361}, "2b", "1/3", "2/3", 0], ["Se", "2b", "1/3", "2/3", 0.3883]], "relaxed_in": "r²SCAN+rVV10", "starting_structure": "one between the relaxed CdSe and PbSe, both begun in the structure of CdSe, which is a measured one from the Crystallography Open Database"}, "ground_state": {"method": "r²SCAN+rVV10", "program": "dft", "energy_above_hull_meV_per_atom": 101}, "notes_on_the_results": {"notes": ["The cell didn't keep the structure that is given, since its atoms moved up to 1.8 Å from their sites, so its values are those of a distorted form.", "The valence top has only 4% of its weight near k = (0.12, 0.12, 0.22) and the conduction bottom has only 40% of its weight at Γ, unlike an end member's, so the gap counts as neither direct nor indirect. It may be narrower in a larger cell.", "The gap with spin–orbit coupling is HSE06's, less the 0.15 eV that the coupling takes from r²SCAN+rVV10's gap in this cell.", "The bowing has no value, since the end members' structures differ too much. Taken as they stand, the gaps would give 3.18 eV.", "That figure is of the gap from near k = (0.12, 0.12, 0.22) to Γ, which is 2.09 eV in CdSe and 3.53 in PbSe.", "In the form that it relaxes to, PbSe has a gap of 1.62 eV.", "PbSe relaxes far from this structure, into space group P6_3/mmc, and the mixing energy and Vegard's law are taken from that form.", "By a learned potential, PbSe would distort in this structure and gain 43 meV per atom. Its energy and volume leave that out, while the alloy's cell was free to distort, so the mixing energy may be too low, and the departure from Vegard's law may be the distortion's.", "Among measured and predicted phases the hull is of CdSe (P6_3mc) and PbSe (Fm-3m), and lies 57 meV per atom below those end members.", "The structure is the supercell's average, in CdSe's symmetry, and the atoms lie up to 1.81 Å from its sites. A learned potential took the relaxation's first steps, and DFT finished it."]}, "run_times": {"this_property": ["r²SCAN+rVV10 single point, 2 runs (4 atoms): 6 s (486 k-points) and 10 s (108 k-points, spin-polarised) on 4 vCPUs (AMD EPYC).", "r²SCAN+rVV10 relaxation (4 atoms, 108 k-points, 5 steps): 6 s on 4 vCPUs (AMD EPYC 9R45).", "r²SCAN+rVV10 single point with band energies, 2 runs (4 atoms, 108 k-points): 7 s (bands at 3 k-points) and 12 s (bands at 64 k-points) on 4 vCPUs (Intel Xeon).", "The learned potential PET-MAD, first guess at the structure, which DFT may not use (4 atoms): 13 s on 4 vCPUs (AMD EPYC).", "r²SCAN+rVV10 single point, 4 runs (4 atoms): from 10 s (108 k-points, spin-polarised) to 20 s (144 k-points) on 4 vCPUs (Intel Xeon), summing to 59 s.", "r²SCAN+rVV10 relaxation, 5 runs (4 atoms): from 7 s (100 k-points, 2 steps) to 21 s (108 k-points, 11 steps) on 4 vCPUs (Intel Xeon), summing to 72 s.", "r²SCAN+rVV10 relaxation (72 atoms, 2×2×2 k-mesh, 5 steps): 3.7 min on 16 vCPUs (Intel Xeon).", "r²SCAN+rVV10 single point with band energies, 6 runs (4 atoms): from 7 s (100 k-points, bands at 12 k-points) to 12 s (100 k-points, bands at 59 k-points) on 4 vCPUs (Intel Xeon), summing to 57 s.", "r²SCAN+rVV10 single point with band energies (72 atoms, 1 k-point, bands at 8 k-points): 2.9 min on 16 vCPUs (Intel Xeon).", "The learned potential PET-MAD, relaxations of the shaken end members, with the choice of their supercell (72 atoms): 3.9 min on 4 vCPUs (AMD EPYC).", "HSE06 single point with band energies, 4 runs (4 atoms, bands at 3 k-points): from 20 s (196 k-points) to 35 s (135 k-points) on 16 vCPUs, summing to 1.8 min.", "icet and the learned potential PET-MAD, search for a special quasirandom structure, and its relaxation to start DFT from (72 atoms): 2.9 min on 4 vCPUs (AMD EPYC).", "r²SCAN+rVV10 relaxation, unconverged (72 atoms, 2×2×2 k-mesh, 15 steps): 15 min on 16 vCPUs (Intel Xeon).", "r²SCAN+rVV10+SOC single point with band energies, 2 runs (4 atoms, 18 k-points, bands at 3 k-points): 19 to 20 s each on 4 vCPUs (Intel Xeon).", "r²SCAN+rVV10+SOC single point with band energies (72 atoms, 1 k-point, bands at 2 k-points): 4.0 min on 16 vCPUs (Intel Xeon).", "HSE06 single point with unfolded bands (72 atoms, 1 k-point, bands at 3 k-points): 45 min on 32 vCPUs (Intel Xeon).", "Together these used 32 vCPU-hours.", "Its runs, timed or not, include those on its pure end members."]}}